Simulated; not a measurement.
{"formula": "InTaVO6", "space_group": "C2/c", "property": "electric field gradients and quadrupole couplings", "method": {"name": "r²SCAN+U (U = 1 eV on V)", "program": "dft", "known_error": "In our tests on 74 crystals, none a known magnet or with a U, 83 quadrupole couplings lay typically 10% from the measured ones, but small ones can be far off, and in four salts with nearly degenerate d orbitals Fe's Mössbauer splittings were mostly 1.6 to 3 times too large."}, "notes": ["The gradients are for atoms at rest. Vzz is the tensor's principal value of largest size. A coupling is the size of eQVzz/h, for the isotope's tabulated quadrupole moment Q (Stone, IAEA, INDC(NDS)-0833, 2021). A site's number counts its element's sites in the structure's order.", "Spin–orbit coupling is left out, which can move the gradients at and beside In and Ta. In our tests it moved some heavy elements' by next to nothing, and Bi's in Bi₂Se₃ by over half.", "The gradients are those of the magnetic state, whose order, uneven filling of the orbitals or slight distortion can give a site a gradient or an asymmetry that the structure's symmetry forbids. Where it makes a site's atoms differ, the largest is given. An NQR line leaves out the hyperfine field of that order, which would split it.", "The remaining notes are on the crystal's structure and ground state.", "r²SCAN+U can choose the wrong magnetic order, or give one to a crystal that really has none.", "A U can give moments to a compound with one d electron that really has none, as it does the metal SrVO₃, and VO₂, whose ions really pair.", "With a U, an order of the d orbitals can distort a crystal far more than it really does."], "caution": "The crystal's structure or ground state is in some doubt; see the notes after the results.", "structure": {"cell": {"a": 5.05, "b": 8.907, "c": 9.199, "beta": 90.53}, "sites": [["In", "4a", 0, 0, 0], ["Ta", "4e", 0, 0.3387, 0.25], ["V", "4e", 0, 0.6657, 0.25], ["O", "8f", 0.1472, 0.4976, 0.6336], ["O", "8f", 0.1728, 0.1757, 0.6338], ["O", "8f", 0.1885, 0.1759, 0.1384]], "relaxed_in": "r²SCAN+U (U = 1 eV on V)", "starting_structure": "a calculated one from the Alexandria database"}, "values": {"sites": {"In": {"Vzz_1e21_V_per_m2": 4.85, "asymmetry": 0.21, "Vzz_axis": "towards a neighbouring O", "isotope": "115In", "quadrupole_coupling_size_MHz": 90.5, "highest_NQR_line_MHz": 15.0}, "Ta": {"Vzz_1e21_V_per_m2": 15.7, "asymmetry": 0.8, "isotope": "181Ta", "quadrupole_coupling_size_MHz": 1201, "highest_NQR_line_MHz": 240}, "V": {"Vzz_1e21_V_per_m2": 5.56, "asymmetry": 0.21, "isotope": "51V", "quadrupole_coupling_size_MHz": 6.99, "highest_NQR_line_MHz": 1.49}, "O1": {"Vzz_1e21_V_per_m2": 4.92, "asymmetry": 0.59, "isotope": "17O", "quadrupole_coupling_size_MHz": 3.05, "highest_NQR_line_MHz": 0.863}, "O2": {"Vzz_1e21_V_per_m2": 5.74, "asymmetry": 0.68, "isotope": "17O", "quadrupole_coupling_size_MHz": 3.55, "highest_NQR_line_MHz": 0.991}, "O3": {"Vzz_1e21_V_per_m2": 4.07, "asymmetry": 0.42, "isotope": "17O", "quadrupole_coupling_size_MHz": 2.52, "highest_NQR_line_MHz": 0.732}}}, "ground_state": {"method": "r²SCAN+U", "program": "dft", "energy_above_hull_meV_per_atom": 55, "magnetic_order": "ferromagnetic"}, "notes_on_the_results": {"notes": ["By Löwdin's projections, In's p orbital along the axis of Vzz holds 0.37 electrons, and the two across it 0.38 each on average. These counts move charge from anions to cations, so they compare only between sites with like neighbours, and to about 0.03 electron. In our tests an imbalance of under 0.2 electron followed the gradient poorly.", "The remaining notes are on the crystal's structure and ground state.", "The crystal's relaxation began in space group P-31c with 18 atoms in the primitive cell, and didn't keep that symmetry.", "The electrons with a U may settle in several states, and this is the lowest that a search found in this cell."]}, "run_times": {"this_property": ["r²SCAN+U single point with electric field gradients (18 atoms, 240 k-points, spin-polarised): 32 s on 16 vCPUs (AMD EPYC).", "r²SCAN+U single point (18 atoms, 240 k-points, spin-polarised): 40 s on 16 vCPUs (AMD EPYC).", "Together these used 19 vCPU-minutes."]}}